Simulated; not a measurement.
{"formula": "Cs2CdGe3S8", "space_group": "P2_12_12_1", "property": "relaxed structure and ground state", "method": {"name": "PBE+D3", "program": "dft", "in_general": "The crystal is relaxed with density functional theory in a plane-wave PAW code, using PBE+D3, with spin. That is PBE, a GGA functional, with the D3(BJ) correction for dispersion forces. DFT starts from a learned potential's guess (PET-MAD or PET-OMat) where that lies near the starting structure, and from the starting structure too where the guess goes far. A few collinear magnetic orders are tried wherever a moment survives, and the relaxation keeps the starting symmetry unless such an order lowers it. All this is at 0 K, for perfectly ordered crystals, without zero-point energy, spin–orbit coupling or a Hubbard U."}, "structure": {"cell": {"a": 7.433, "b": 12.38, "c": 17.122}, "sites": [["Cs", "4a", 0.2313, 0.1918, 0.3481], ["Cs", "4a", 0.2465, 0.1295, 0.9465], ["Cd", "4a", 0.0259, 1.0006, 0.6523], ["Ge", "4a", 0.0245, 0.5285, 0.3461], ["Ge", "4a", 0.234, 0.5512, 0.6771], ["Ge", "4a", 0.2393, 0.5586, 0.0178], ["S", "4a", 0.004, 0.1235, 0.7705], ["S", "4a", 0.0036, 0.4164, 0.2391], ["S", "4a", 0.0105, 0.1211, 0.5315], ["S", "4a", 0.0075, 0.4086, 0.4488], ["S", "4a", 0.2154, 0.1317, 0.1502], ["S", "4a", 0.216, 0.3746, 0.6397], ["S", "4a", 0.2308, 0.3816, 0.0538], ["S", "4a", 0.2365, 0.3701, 0.8423]], "relaxed_in": "PBE+D3", "starting_structure": "a measured one from the Crystallography Open Database", "before_relaxation": {"space_group": "P2_12_12_1", "cell": {"a": 7.419, "b": 12.51, "c": 17.084}, "sites": [["Cs", "4a", 0.231, 0.1928, 0.3487], ["Cs", "4a", 0.2479, 0.1322, 0.9452], ["Cd", "4a", 0.0298, 0.9992, 0.6518], ["Ge", "4a", 0.029, 0.5297, 0.3461], ["Ge", "4a", 0.2315, 0.5481, 0.6774], ["Ge", "4a", 0.239, 0.5552, 0.0172], ["S", "4a", 0.0041, 0.1182, 0.7701], ["S", "4a", 0.009, 0.4218, 0.2393], ["S", "4a", 0.0097, 0.1158, 0.5307], ["S", "4a", 0.0124, 0.4124, 0.448], ["S", "4a", 0.2104, 0.1294, 0.15], ["S", "4a", 0.2138, 0.3768, 0.6371], ["S", "4a", 0.2323, 0.3833, 0.056], ["S", "4a", 0.2336, 0.3716, 0.8437]]}}, "values": {"volume_Å3_per_atom": 28.13, "density_g_per_cm3": 3.59, "formation_energy_eV_per_atom": -0.736, "band_gap_eV": 2.25, "least_direct_gap_eV": 2.25, "magnetic_order": "none"}, "measured": ["Measured at an unlisted temperature: a = 7.419 Å, b = 12.510 Å and c = 17.084 Å (Morris et al., Chemistry of Materials, 2013; COD 4001809). The relaxed volume is 0.6% smaller. In the measured cell, the relaxed fractional coordinates put every atom within 0.08 Å of its measured place."], "notes_on_the_results": {"notes": ["Relaxed Cs₂CdGe₃S₈: space group P2_12_12_1, 56 atoms in the primitive cell, 28.13 Å³ per atom, 3.59 g/cm³", "Neighbours: Cs1 has 10 S at 3.47 to 4.22 Å [1 more S at 4.57 Å]. Cs2 has 9 S at 3.47 to 3.87 Å. Cd has 4 S (2 at 2.53, 1 at 2.54 and 1 at 2.55 Å) [CdS₄ tetrahedron, angles 100 to 117°]. Ge1, Ge2 and Ge3 have 4 S at 2.18 to 2.31 Å [GeS₄ tetrahedron, angles 96 to 118°]. S1 and S5 have 1 Ge at 2.18 to 2.19 Å, 1 Cd at 2.53 to 2.54 Å (Ge–S–Cd 98 to 104°) and 2 Cs at 3.47 to 3.67 Å. S2, S4 and S7 have 2 Ge at 2.26 to 2.31 Å (84 to 104° apart) and 3 Cs at 3.60 to 4.22 Å. S3 has 1 Ge at 2.18 Å, 1 Cd at 2.55 Å (Ge–S–Cd 98°) and 3 Cs (1 at 3.65, 1 at 3.73 and 1 at 3.87 Å). S6 has 2 Ge at 2.27 and 2.28 Å (84° apart) and 2 Cs at 3.70 and 3.92 Å. S8 has 1 Ge at 2.18 Å, 1 Cd at 2.53 Å (Ge–S–Cd 105°) and 1 Cs at 3.47 Å. The shortest Ge–Ge distance is 3.05 Å and Cd–Ge 3.56 Å.", "Formation energy: −0.736 eV per atom, from bcc Cs (space group Im-3m), hcp Cd (space group P6_3/mmc), Ge (space group Fd-3m) and orthorhombic S₈ (space group Fddd).", "Magnetism: no moments survive from a start with parallel spins.", "Band gap (PBE+D3): 2.25 eV, direct, at Γ. The valence bands are as high at a point near k = (0, 0.22, 0), to within 0.01 eV. Here k is in the reciprocal axes of the conventional cell."]}, "run_times": {"this_calculation": ["The learned potential PET-MAD, first guess at the structure, which DFT may not use (56 atoms): 31 s on 4 vCPUs (Intel Xeon).", "PBE+D3 single point, 2 runs (56 atoms): 24 s (8 k-points, spin-polarised) and 31 s (45 k-points) on 16 vCPUs (AMD EPYC).", "PBE+D3 relaxation (56 atoms, 8 k-points, 8 steps): 25 s on 16 vCPUs (AMD EPYC).", "PBE+D3 single point with band energies, 2 runs (56 atoms, 8 k-points): 42 s (bands at 18 k-points) and 50 s (bands at 28 k-points) on 16 vCPUs (AMD EPYC).", "s-dftd3, D3 dispersion energies at several volumes (56 atoms): 2 s on 4 vCPUs (Intel Xeon).", "Together these used 48 vCPU-minutes."]}}